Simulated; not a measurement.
{"property": "capture of carriers at a defect's level", "host": "β-Ga₂O₃", "formula": "Ga2O3", "space_group": "C2/m", "defect": "Mg on a site of Ga", "symbol": "Mg_Ga", "level": "(+1/0)", "lies_on": "site 2 of Ga's 2 kinds (6 O at a mean 2.00 Å in the crystal)", "series": ["Capture at the levels of Mg_Ga in β-Ga₂O₃", "Capture at the (+1/0) level of Mg_Ga in β-Ga₂O₃, alone and with a neighbouring defect", "Capture at the (+1/0) level of defects on a site of Ga in β-Ga₂O₃", "Capture at the (+1/0) level of Mg on a cation's site, in several hosts"], "method": "Every value is calculated by DFT, and not measured, in our plane-wave PAW DFT code. Each is under its method's name: the screened hybrid HSE06; DD-r²SCAN, which is r²SCAN with a share of 1/ε∞ = 0.265 of unscreened exact exchange; the middle-range hybrid HISS; or plain r²SCAN, whose gap is too narrow. The cell has 170 sites, on r²SCAN's lattice, with one mean-value k-point and smooth cutoffs centred on 510 eV (HSE06 and HISS) and 540 eV (DD-r²SCAN and r²SCAN). Each charge's start came from a search of many sites, shapes and spins in r²SCAN and HSE06, on an earlier build. HSE06 relaxed those starts. To find two states that a downhill path joins, one charge's structure is then given the other charge and relaxed. Each method relaxed both states at those spins, and followed each along the line through the minima, with closed shells kept unpolarised. Lower electronic states were searched for at both minima's structures, and not at the other points. The points take a looser SCF tolerance than the default, which moved a test's energy by under 0.2 meV. Where the carrier leaves its orbital on the defect, the difference of the two curves is extended as a straight line. Levels have Kumagai and Oba's correction (Phys. Rev. B 89, 195205), and count from that method's own band edges. The ions beyond the cell are added, as a second vibration that a point charge displaces, to the relaxation energies, Huang–Rhys factors, light, barriers and cross-sections. Cross-sections follow Alkauskas, Yan and Van de Walle (Phys. Rev. B 90, 075202), on each method's anharmonic curves. All take HSE06's electron–phonon coupling with the bands within 26 meV of the edge, uncorrected for the cell's charge, and a point charge's Sommerfeld factor at HSE06's harmonic mean mass. That analysis is by our own code. There is no spin–orbit coupling, dispersion term, vibrational entropy or narrowing of the gap by vibrations.", "lab_check": {"result": "This kind missed most of the marks that were set before it was compared with measurements. Only its levels passed. The figures are HSE06's, mostly for Si, Ge and GaN, and no gate oxide or silicon nitride was checked.", "levels": "Passed in HSE06 and DD-r²SCAN, and missed in the other two. 55 of 57 were found, and missed by 0.13 eV on average (10% of the gap), and by up to 0.67. DD-r²SCAN's missed by 0.13, HISS's by 0.18 and r²SCAN's by 0.28. Differences within a host missed by 0.14 eV, which is 90% of their mean size, though those over 0.2 eV had the right sign in 93% of pairs. The only three in oxides (Ga₂O₃ and ZnO) were all about 0.4 eV too shallow (34 to 71% of their depth). HSE06's gaps of GaN and AlN are 8% too narrow, and the other hybrids' 5 to 16% too wide. Oxides' gaps may be further off.", "relaxation_energies": "Missed. 20 were too large by 0.17 eV on average (53% of the measured mean), as an offset and not a factor, and the other hybrids' were larger still. In GaN about 0.07 eV of that comes from how the measured ones are defined. Changes within a host were good to 28%, and those over 0.1 eV had the right sign in 96% of pairs. Ten phonon energies were 37% too low, largely as they leave out the ions beyond the cell.", "light": "Missed. All 16 energies were too low, by 0.45 eV on average (17%; DD-r²SCAN's missed by 12% and HISS's by 11%) and by up to 1.3 in ZnO, though changes over 0.2 eV within a host all had the right sign. Ten widths in GaN were within 11% on average, but their order was unreliable.", "cross_sections": "Missed badly. 30 of 44 got a value. The 16 that release under three times their relaxation energy were off by a median factor of 10, and by up to 10⁵. The other 14 were off by a median factor of about 6,000, and by up to 10¹⁰ or more, nearly all too low, as were all 7 at attractive centres.", "barriers": "Missed. The cross-sections' own had a value for only 11, which missed by 0.02 eV on average, or as much as their size. Of the 16 classical barriers on the curves, 8 were under 0.1 eV, and the rest were 0.12 to 2.3 eV. So a high barrier or a small cross-section here doesn't show that the real capture is slow."}, "known_error": "A random sample, of 69 levels of 25 defects, was repeated in HSE06 in a cell about twice as large, at one k-point. In gaps over 2 eV the levels moved by 0.3% of the gap on average, the relaxation energies by 1.5% of their mean and the barriers by 5% of theirs. In narrower gaps those were 1.3%, 7% and 27%, the last mostly in a few cases. Cross-sections typically moved under twofold, but at worst by over 10⁵ (in Ge). By the later, fuller set of those repeats, about one in nine distances between the minima, and one in seven Huang–Rhys factors, moved by 10% or more. Searching 26 crossings in all coordinates changed their barriers by about 20% of their mean, and lowered 5 by over 0.1 eV. In a small cell, VASP's HSE06 repeated 172 sums of the two relaxation energies to 0.3% of their mean in the wider gaps, and to 0.5% in the narrower. In one more it ended in another electronic state, and was 55% higher. A barrier that rests on an extended curve is rough. Searching 61 defects again, with three times the random moves, found a lower state at 7 of their 183 stable charges (4%).", "definitions": "Q is the mass-weighted distance along the straight line from the higher charge's minimum (x = 0) to the lower's (x = 1). A charge's relaxation energy is its energy at the other's structure above its own minimum. Its phonon energy is from the cell's curvature along Q about that minimum, and its Huang–Rhys factor counts the phonons in its relaxation. A barrier on the curves is the least classical energy at which the two states meet, with the carrier at its band's edge. Tunnelling or a crossing off the line can make a real activation energy far lower, and a repulsive centre's field adds to it. Marcus's is (released − λ)²/4λ, for the mean relaxation energy λ, where the two are within twofold. A capture is inverted if it releases more than the final charge's relaxation energy. Light's energies are vertical ones, between the level and that band's edge. They're given where they lie in the gap and both charges keep the carrier on the defect, and don't show that it glows. A width is at half height, for a Gaussian. It takes one vibration along the line for all those in the cell, and so is narrower than they would give wherever soft and stiff ones both take part. A cross-section is for direct capture by many phonons alone, into one final structure, and is the coefficient over √(3kT/m), with the density-of-states mass. It leaves out capture through excited or hydrogen-like states, other vibrations, Auger capture and light, so a real one can be far larger. The carrier is taken to be in its band, though many oxides trap holes by themselves. A host's atom between the sites, with an empty site beside it, has sometimes just swung aside by about 1 Å, with its bonds whole. A small v is a vacancy.", "notes_with_values_in_HSE06_unless_they_name_another_method": ["In this host HSE06 traps a hole with no defect, about 0.24 eV from its band's edge. So a defect binds one only by as much as its level is deeper than that.", "Some of these results are doubtful; see the notes after them."], "band_gap_eV": {"HSE06": 4.21, "DD-r²SCAN": 5.54, "HISS": 5.39, "r²SCAN": 3.02}, "level_above_valence_band_eV": {"HSE06": 0.43, "DD-r²SCAN": 1.21, "HISS": 1.04}, "distance_between_the_minima_u½Å": {"HSE06": 2.62, "DD-r²SCAN": 2.75, "HISS": 2.82}, "longest_move_of_an_atom_Å": {"HSE06": 0.2, "DD-r²SCAN": 0.21, "HISS": 0.22}, "part_of_each_relaxation_energy_from_ions_beyond_the_cell_eV": 0.3, "states": [{"charge": 1, "net_spin_μB": 2, "structure_in_HSE06": "One Mg lies on a 6-fold site of Ga, with 6 O at 1.99 to 2.15 Å.", "relaxation_is_a_rough_one_from_an_extended_curve_in": "HSE06 and DD-r²SCAN", "relaxation_energy_eV": {"HSE06": 1.04, "DD-r²SCAN": 1.28, "HISS": 1.35}, "phonon_energy_meV": {"HSE06": 30, "DD-r²SCAN": 32, "HISS": 33}, "Huang_Rhys_factor": {"HSE06": 28.0, "DD-r²SCAN": 34.0, "HISS": 36.0}}, {"charge": 0, "net_spin_μB": 1, "structure_in_HSE06": "One Mg lies on a 6-fold site of Ga, with 6 O at 2.00 to 2.13 Å.", "relaxation_energy_eV": {"HSE06": 1.12, "DD-r²SCAN": 1.22, "HISS": 1.26}, "phonon_energy_meV": {"HSE06": 37, "DD-r²SCAN": 38, "HISS": 39}, "Huang_Rhys_factor": {"HSE06": 26.0, "DD-r²SCAN": 28.0, "HISS": 29.0}}], "electron_capture": {"reaction": "Mg_Ga(+1) + e⁻ → Mg_Ga(0)", "centre": "attractive", "energy_released_eV": {"HSE06": 3.77, "DD-r²SCAN": 4.33, "HISS": 4.35}, "barrier_rests_on_an_extended_curve_in": "HSE06, DD-r²SCAN and HISS", "barrier_on_the_curves_eV": {"HSE06": "1.5 to over 2.5, by where the extension begins"}, "Marcus's_barrier_eV": {"HSE06": 1.68, "DD-r²SCAN": 1.9, "HISS": 1.77}, "emitted_light_eV": {"HSE06": 2.66, "DD-r²SCAN": 3.11, "HISS": 3.09}, "doubts_on_the_cross_section": "The coupling along the line is very weak, as it is where symmetry forbids it, so other vibrations, or a band just past the edge, may carry the capture. The coupling was taken at a minimum beyond the stretch over which the curves follow one orbital, so it may be another orbital's. An attractive centre often captures much faster through its hydrogen-like states.", "direct_multiphonon_cross_section_at_300_K_cm²": {"DD-r²SCAN": "under 1e-24", "HISS": "under 1e-24"}, "in_HSE06": {"coupling_eV_per_u½Å": 0.0008, "coupling_taken_at": "Mg_Ga(+1)", "Sommerfeld_factor_at_300_K": 7.7}}, "hole_capture": {"reaction": "Mg_Ga(0) + h⁺ → Mg_Ga(+1)", "centre": "neutral", "energy_released_eV": {"HSE06": 0.43, "DD-r²SCAN": 1.21, "HISS": 1.04}, "barrier_rests_on_an_extended_curve_in": "HSE06 and DD-r²SCAN", "barrier_on_the_curves_eV": {"DD-r²SCAN": 0.0, "HISS": 0.02}, "Marcus's_barrier_eV": {"HSE06": 0.1, "DD-r²SCAN": 0.0, "HISS": 0.01}, "absorbed_light_that_frees_the_carrier_eV": {"HSE06": 1.55, "DD-r²SCAN": 2.43, "HISS": 2.3}, "doubts_on_the_cross_section": "The coupling was taken at a minimum beyond the stretch over which the curves follow one orbital, so it may be another orbital's. A value over 1.1e-14 cm² passes what s-wave scattering allows at 300 K, so it only shows that the capture is very fast.", "direct_multiphonon_cross_section_at_300_K_cm²": {"HSE06": 3.2e-16, "DD-r²SCAN": 1.3e-14, "HISS": 6.2e-15}, "its_range_among_the_hybrids_in_decades": 1.6, "in_HSE06": {"coupling_eV_per_u½Å": 0.021, "coupling_taken_at": "Mg_Ga(+1)", "Sommerfeld_factor_at_300_K": 1.0, "coefficient_at_300_K_cm³_per_s": 1.9e-09, "cross_section_cm²": {"150 K": 1.4e-16, "450 K": 5.3e-16}, "its_activation_energy_near_300_K_eV": 0.04}}, "agreement_between_methods": {"the_level_lies": {"in the gap's lower half": "HSE06, DD-r²SCAN and HISS"}, "the_lower_barrier_on_the_curves_is": {"the hole's": "DD-r²SCAN and HISS"}, "the_electron's_capture_is": {"inverted": "HSE06, DD-r²SCAN and HISS"}, "the_hole's_capture_is": {"not inverted": "HSE06, DD-r²SCAN and HISS"}, "range_of_λ_among_the_hybrids_as_percent_of_its_mean": 19}, "atoms_in_HSE06": {"orbital_that_takes_the_carrier": "By Löwdin's projections at x = 0.5 and one k-point, which can make like atoms differ, it has 66% on O6 (mostly p), and 3% on the half of the atoms that is furthest from the defect.", "bonds_and_near_distances_that_change_most_Å_from_+1_to_0": ["O6–Ga1 2.087 → 1.894", "O6–Mg1 2.145 → 2.002", "Ga1–O10 1.974 → 2.107", "Ga2–O6 1.922 → 1.801", "O3–Mg1 2.050 → 2.128", "O8–Ga3 2.122 → 2.054"], "columns": "atom | place at x = 0, in Å from the defect's middle | move to x = 1, in Å | moments at x = 0 and 1, in μB | Bader charges likewise", "nearest_atoms": ["Mg1 | 0.00 0.00 0.00 | 0.03 -0.07 -0.07 | 0.01 0.00 | 1.75 1.75", "O1 | 0.28 1.50 -1.27 | 0.01 0.00 -0.01 | 0.01 0.01 | -1.40 -1.40", "O2 | 1.91 -0.09 0.62 | 0.02 0.02 0.03 | 0.01 0.00 | -1.40 -1.40", "O3 | -0.18 1.53 1.35 | 0.00 -0.01 -0.02 | 0.00 0.00 | -1.39 -1.39", "O4 | -2.06 -0.07 -0.25 | 0.00 0.00 0.00 | 0.54 0.58 | -1.02 -0.98", "O5 | -0.19 -1.66 1.29 | 0.01 0.01 0.03 | 0.00 0.00 | -1.38 -1.39", "O6 | 0.24 -1.65 -1.35 | 0.06 0.01 0.07 | 0.83 0.01 | -0.82 -1.40", "Ga1 | -0.06 -3.20 0.02 | 0.02 0.10 -0.13 | 0.01 0.00 | 2.05 2.05", "O7 | -2.47 -0.06 2.07 | -0.01 0.00 0.01 | 0.36 0.31 | -1.11 -1.15", "Ga2 | -0.21 -1.60 -3.22 | 0.05 -0.01 0.20 | 0.01 0.00 | 1.98 1.97", "O8 | 1.84 -3.11 0.56 | 0.01 -0.02 0.03 | 0.01 0.00 | -1.34 -1.35", "O9 | 2.70 -0.09 -2.47 | 0.04 0.02 -0.01 | 0.01 0.00 | -1.34 -1.34", "O10 | -0.22 -4.66 1.34 | 0.00 0.01 -0.03 | 0.00 0.00 | -1.35 -1.34", "Ga3 | 1.69 -4.64 2.02 | -0.02 0.02 -0.03 | 0.00 0.00 | 2.05 2.05"]}, "curves_in_HSE06": {"columns": "x | Q in u½Å | the cell's energy in eV above its own minimum, of Mg_Ga(+1) | of Mg_Ga(0). Brackets mark a point that the curve leaves out, as one charge's electrons are changing their state there or before it, and a dash one that wasn't obtained.", "points": ["-1.86 | -4.88 | 2.596 | –", "-1.36 | -3.57 | 1.397 | –", "-0.89 | -2.32 | 0.597 | (1.834)", "-0.43 | -1.14 | 0.144 | (1.248)", "0.00 | 0.00 | 0.000 | (0.821)", "0.25 | 0.65 | 0.048 | 0.531", "0.50 | 1.31 | 0.182 | 0.256", "0.75 | 1.96 | (0.362) | 0.067", "1.00 | 2.62 | (0.491) | 0.000", "1.36 | 3.57 | (0.676) | 0.159", "1.70 | 4.45 | – | 0.620", "2.03 | 5.32 | – | 1.421", "2.36 | 6.18 | – | 2.625"]}, "host_crystal": {"primitive_cell_Å": ["0.0000 3.0398 0.0000", "-1.3888 0.0000 5.6410", "6.1283 -1.5199 0.0022"], "supercell_matrix": [[-2, -2, -1], [-4, 1, 0], [1, -1, -2]], "nearest_image_Å": 12.6, "means_over_directions_in_r²SCAN": {"optical_permittivity": 3.78, "static_permittivity": 11.0, "mean_longitudinal_optical_phonon_meV": 80}, "masses_of_one_band_and_valley_in_HSE06": {"electron": {"density_of_states": 0.27, "harmonic_mean": 0.27}, "hole": {"density_of_states": 3.7, "harmonic_mean": 3.6}}}, "notes_on_the_results": {"notes_with_values_in_HSE06_unless_they_name_another_method": ["This Mg_Ga(0) lies 0.03 eV above the lowest that was found at that charge. The level between the two charges' lowest states is at 0.40 eV from the valence band's edge.", "In HSE06 the range of the electron's barrier includes an extension from a point at which two orbitals seem to mix, which tends to be too high.", "In HSE06, DD-r²SCAN and HISS the carrier changes its orbital on the defect between the minima. The curves keep to one orbital, so barriers beyond that change are less sure.", "In r²SCAN a carrier spread over the cell on relaxing, so there are no values."]}, "run_times": ["HSE06 relaxation and search for lower electronic states in our DFT code, 3 runs (170 atoms): 26 to 42 s each on one H200.", "HSE06 in our DFT code: both charges' relaxations, the points of both curves, and the searches for lower electronic states (170 atoms): 235 s on one H200.", "HSE06 relaxation of the perfect supercell, and band edges in the primitive cell, in our DFT code (170 atoms): 19 s on one H200.", "HSE06 electron–phonon couplings with the band edges in our DFT code (170 atoms): 203 s on one H200.", "DD-r²SCAN in our DFT code: both charges' relaxations, the points of both curves, and the searches for lower electronic states (170 atoms): 395 s on one H200.", "DD-r²SCAN relaxation of the perfect supercell, and band edges in the primitive cell, in our DFT code (170 atoms): 17 s on one H200.", "HISS in our DFT code: both charges' relaxations, the points of both curves, and the searches for lower electronic states (170 atoms): 385 s on one H200.", "HISS relaxation of the perfect supercell, and band edges in the primitive cell, in our DFT code (170 atoms): 51 s on one H200.", "r²SCAN in our DFT code: both charges' relaxations, the points of both curves, and the searches for lower electronic states (170 atoms): 734 s on 32 vCPUs (AMD EPYC).", "r²SCAN relaxation of the perfect supercell, and band edges in the primitive cell, in our DFT code (170 atoms): 20 s on 32 vCPUs (AMD EPYC)."]}